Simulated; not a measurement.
{"formula": "Ni2PdGa2", "space_group": "P4/mbm", "property": "orbital make-up of the electronic states", "method": {"name": "r²SCAN, with Löwdin's projections of the states", "program": "our DFT code", "known_error": "In our tests on 61 crystals, our DFT code and VASP agreed within 0.05 eV on a centre and 1 point on a share nine times in ten, but another choice of orbitals often changes a share by 10 to 60% of itself, and typically moves a centre by 0.1 eV, or by 0.3 for an early metal's d and 0.7 for a metal's p."}, "notes": ["Our DFT code projects the states on free atoms' orbitals, made orthogonal by Löwdin's method, and our own script averages over energy, so counts and shares are approximate.", "A shell's centre is the mean energy of the middle 80% of its filled states, over all its element's atoms, and its marks are the means around their 10% and 90% points. Its count includes its share of the bonds, so a formally empty shell has one too.", "Energies are from the Fermi level, and states are counted down to −12 eV, or −17 for Ga 4s and Ga 4p. A shell may have gaps between its marks, so its centre is a mean and needn't be a level. Weight in a distant band can pull a mark far out, and the centre too.", "Densities of states are of both spins, and are converged to about 5%, except beside narrow peaks and in dips. Those at the Fermi level are averaged over about 0.1 eV, so beside a steep edge they take in its tail.", "The rest of the states lies in shells that aren't named, such as most elements' outer s, or in no orbital, as between the atoms. Most metals' empty p shells aren't projected on, so their neighbours' counts and shares take in part of that weight."], "values": {"filled_shells": {"Ni 3d": {"electrons_per_atom": 8.9, "centre_eV": -1.89, "lower_mark_eV": -3.6, "upper_mark_eV": -0.9}, "Pd 4d": {"electrons_per_atom": 9.3, "centre_eV": -2.91, "lower_mark_eV": -4.6, "upper_mark_eV": -1.1}, "Ga 4s": {"electrons_per_atom": 1.1, "centre_eV": -7.38, "lower_mark_eV": -10.2, "upper_mark_eV": -3.2}, "Ga 4p": {"electrons_per_atom": 2.4, "centre_eV": -4.1, "lower_mark_eV": -8.2, "upper_mark_eV": -1.0}}, "states_at_the_fermi_level_per_eV_per_atom": 0.47, "mean_states_per_eV_per_atom_in_ranges_from_the_fermi_level": {"−1.5 to 0 eV": 1.29, "−0.3 to 0 eV": 0.51, "0 to 0.3 eV": 0.39, "0 to 1.5 eV": 0.28}, "shares_at_the_fermi_level_percent": {"Ni 3d": 54, "Ga 4p": 26, "Pd 4d": 10, "Ga 4s": 3, "the rest": 6}, "states_at_the_fermi_level_per_eV_per_atom_of_its_element": {"Ni 3d": 0.64, "Pd 4d": 0.25, "Ga 4s": 0.035, "Ga 4p": 0.31}}, "structure": {"cell": {"a": 6.868, "c": 2.72}, "sites": [["Ni", "4g", 0.1394, 0.6394, 0], ["Pd", "2b", 0, 0, 0.5], ["Ga", "4h", 0.3441, 0.8441, 0.5]], "relaxed_in": "r²SCAN", "starting_structure": "a calculated one from the Alexandria database"}, "ground_state": {"method": "r²SCAN", "program": "our DFT code", "energy_above_hull_meV_per_atom": 83, "magnetic_order": "none"}, "notes_on_the_results": {"notes": ["Within 1.5 eV of the Fermi level the density of states, per eV and atom and averaged over about 0.1 eV, is highest (3.07) at −1.25 eV. It stays above half of that from −1.98 to −1.02 eV, which reaches beyond those 1.5 eV. Within 1.5 eV of the Fermi level it is lowest (0.17) at the upper end of that range."]}, "run_times": {"this_property": ["Our DFT code, r²SCAN single point with density of states (10 atoms, 325 k-points, 2,400-point k-mesh for the density of states): 29 s on 16 vCPUs (Intel Xeon)."]}}